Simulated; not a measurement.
{"formula": "Hf2N2S", "space_group": "P-3m1", "property": "self-trapping of a carrier as a small polaron", "of": {"carrier": "electron"}, "method": {"name": "r²SCAN supercell at one k-point, searched from several distortions in PBEsol, with the carrier's self-interaction avoided by taking its energy from an orbital of the distorted, neutral cell and its forces from a run with a twentieth of it", "program": "VASP 6.6.1, with our DFT code for the permittivities", "known_error": "In 34 cases in oxides and halides, of which only three were free holes, it agreed with measurement on whether a carrier traps itself."}, "notes": ["A starting distortion around a single atom was calculated for Hf, and for no other element.", "The values leave out spin–orbit coupling.", "The remaining notes are on the crystal's structure and ground state.", "A real form can lie above another if it is made at high pressure or temperature. DFT can also misrank two forms, as r²SCAN puts rutile above anatase, and hcp Co above bcc.", "The gap in r²SCAN is typically 20 to 30% too narrow, by our tests."], "caution": "The crystal's structure or ground state is in some doubt; see the notes after the results.", "structure": {"cell": {"a": 3.579, "c": 6.418}, "sites": [["Hf", "2d", "1/3", "2/3", 0.2966], ["N", "2d", "1/3", "2/3", 0.6342], ["S", "1a", 0, 0, 0]], "relaxed_in": "r²SCAN", "starting_structure": "a calculated one from the Materials Project"}, "values": {"trapping_energy_eV": 0.0}, "ground_state": {"method": "r²SCAN", "program": "our DFT code", "energy_above_hull_meV_per_atom": 15, "magnetic_order": "none"}, "notes_on_the_results": {"notes": ["The supercell has 60 atoms, and its images lie 9.6 Å apart. In that cell, at one mean-value k-point, away from Γ, VASP relaxed two starting distortions with PBEsol, in which none bound the electron, and then the likeliest of them with r²SCAN. In r²SCAN, at that k-point, the undistorted cell's lowest empty orbital is 84% on Hf and 14% on N, counting only what lies within spheres about the atoms, which would miss much of it if it is s-like.", "No self-trapped electron was found. From the likeliest starting structure it spread too far to count as localised in both functionals, even when the forces that it exerts on the atoms were artificially increased. So the trapping energy is given as 0. A large polaron, wider than the cell, isn't ruled out.", "The remaining notes are on the crystal's structure and ground state.", "The crystal lies 15 meV per atom above another structure of this formula, one built by analogy with a form of Zr₂N₂S, in space group P6_3/mmc."]}, "run_times": {"this_property": ["Our DFT code, r²SCAN single point (5 atoms, 196 k-points): 5 s on 4 vCPUs (AMD EPYC).", "Our DFT code, r²SCAN DFPT Γ-point phonons, permittivity and Born charges with their ground state (5 atoms, 243 k-points, further k-points of its own for the field's response): 32 s on 4 vCPUs (AMD EPYC).", "pydefect, finite-size charge corrections: 2 s on 4 vCPUs (AMD EPYC)."]}}